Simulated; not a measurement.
{"formula": "NdNiC2", "space_group": "Amm2", "property": "electron–phonon coupling and superconductivity", "method": {"name": "Harmonic phonons and their coupling to the electrons by linear response in r²SCAN, without spin–orbit coupling, and then the isotropic Eliashberg equations, with an assumed μ* of 0.13, the conventional value (arXiv:cond-mat/9604124), which we take at the phonons' root mean square energy", "program": "our DFT code", "known_error": "In our tests on 39 superconductors it gave 0.3 to 5.5 times the measured transition temperature, and typically 1.3 times, on 20 its λ was typically 1.5 times the value inferred from experiment, and a few metals that hardly superconduct, or don't, got transitions of up to 12 K, but no crystal in those tests has 4f moments."}, "notes": ["The mesh of phonons stands for a supercell 11 Å wide. The electrons' smearing of 0.4 eV, with which the phonons were calculated, can hide a weak charge-density wave. For the sums over the Fermi surface, the phonons and their coupling were interpolated onto a much denser mesh.", "The 4f moments of Nd, which would break the pairs and could remove any transition, are left out.", "In our test, V and two compounds of Ni got three to five times their measured transitions, and other crystals that are rich in V, Cr or Ni may too.", "Our own script gets the gap at 0 K, which is Δ and not 2Δ, from the isotropic transition by Mitrović's fit, the coherence length from that gap, and the penetration depth from λ and the plasma energy, as means over directions for a crystal without defects.", "The remaining notes are on the crystal's structure and ground state.", "Nd is calculated as trivalent, with its 4f electrons held in the core, so their moment and levels are left out. Its PAW file is pslibrary's, regenerated with an added f projector that was set by agreement with VASP."], "values": {"electron_phonon_coupling_lambda": 0.62, "lambda_by_the_element_that_moves": {"Nd": 0.19, "Ni": 0.1, "C": 0.34}, "three_lowest_branches_share_of_lambda_percent": 34, "most_strongly_coupled_share_of_the_zone_that_gives_half_of_lambda_percent": 28, "superconducting_temperature_without_4f_moments_K": 5.3, "superconducting_temperature_at_other_mu_star_without_4f_moments_K": {"0.10": 7.6, "0.16": 3.4}, "superconducting_temperature_anisotropic_without_4f_moments_K": 6.0, "superconducting_temperature_by_mcmillans_formula_without_4f_moments_K": 6.2, "superconducting_temperature_by_allen_and_dynes_formula_without_4f_moments_K": 6.4, "superconducting_gap_without_4f_moments_meV": 0.81, "gap_spread_without_4f_moments_percent": 39, "london_penetration_depth_without_4f_moments_nm": 79, "coherence_length_without_4f_moments_nm": 57, "sommerfeld_coefficient_with_phonon_enhancement_mJ_per_K2_per_mol_of_formula_units": 6.0, "states_of_both_spins_at_fermi_level_per_eV_per_atom": 0.39, "plasma_energy_eV": 3.2, "root_mean_square_fermi_speed_1e6_m_per_s": 0.36, "coupling_weighted_logarithmic_mean_phonon_energy_meV": 29, "coupling_weighted_root_mean_square_phonon_energy_meV": 46, "lambda_times_mean_square_phonon_energy_meV2": 1300, "phonon_energy_below_which_half_of_lambda_lies_meV": 37, "highest_phonon_energy_meV": 170}, "structure": {"cell": {"a": 3.856, "b": 4.51, "c": 6.084}, "sites": [["Nd", "2a", 0, 0, 0], ["Ni", "2b", 0.5, 0, 0.3886], ["C", "4e", 0.5, 0.1506, 0.6981]], "relaxed_in": "r²SCAN", "starting_structure": "a calculated one from the Materials Project"}, "ground_state": {"method": "r²SCAN", "program": "our DFT code", "energy_above_hull_meV_per_atom": 0, "magnetic_order_without_4f_moments": "none"}, "notes_on_the_results": {"notes": ["The anisotropic transition temperature is from equations that let the gap vary over the Fermi surface, and follow the density of states away from the Fermi level. At a quarter of that temperature, the middle 90% of the states at the Fermi level have gaps of 0.72 to 1.07 meV, a spread of 39% of their mean.", "With an eighth of the points on the mesh for the Fermi surface, λ comes out within 1%, and the transition 0.2 K lower. The full mesh's density of states is within 3% of the converged one. The phonons' own mesh wasn't refined. The phonons were calculated directly at none of the wavevectors that would double the primitive cell, so an instability there could be missed."]}, "run_times": {"this_property": ["Our DFT code, r²SCAN single point (4 atoms, 150 k-points): 6 s on 4 vCPUs (AMD EPYC).", "Our DFT code, r²SCAN relaxation (4 atoms, 672 k-points, 4 steps): 14 s on 4 vCPUs (AMD EPYC).", "Our DFT code, r²SCAN relaxation (4 atoms, 4,032 k-points, 3 steps): 14 s on 16 vCPUs (AMD EPYC).", "Our DFT code, r²SCAN DFPT electron–phonon coupling with its ground state, Boltzmann resistivity and Eliashberg equations (4 atoms, 9×9×9 k-mesh, 3×3×3 q-mesh, 22×22×22 fine k- and q-mesh): 17 min on 16 vCPUs (AMD EPYC).", "Together these used 4.7 vCPU-hours."]}}